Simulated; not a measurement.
{"formula": "TaMnIrGa", "space_group": "F-43m", "property": "relaxed structure and formation energy", "method": {"name": "r²SCAN", "program": "dft", "known_error": "On alloys and other crystals with few anions or none in our tests, it missed measured formation enthalpies by 0.05 eV per atom and volumes by 1.5% on average. Its competing phases and elements may have used one too. Put on one zero, their energies agreed within 0.13 meV per atom in nine of ten, but about one magnetic run in fifty ended in another state."}, "notes": ["A learned potential took the relaxation's first steps, and DFT finished it. No distortion of lower symmetry was looked for, except any that an order of spins or orbitals brings, so the crystal may be unstable against one.", "The values with spin–orbit coupling rest on a further run, with no atom moved. All the others leave it out.", "The hull is built from a list of measured and predicted phases of these elements, in the same method. Most of those were relaxed by a learned potential and then loosely by DFT, which in a few left the potential's cell as it was.", "In our tests the cohesive energies of 22 transition metals missed by 0.4 eV per atom on average, and a compound carries its elements' errors in proportion.", "Our list of phases has no other structure of this formula, so none was compared.", "In an intermetallic compound, boride, carbide or silicide of a transition metal, the gap in r²SCAN can be too wide as well as too narrow."], "caution": "Some of these results are doubtful; see the notes after them.", "structure": {"cell": {"a": 6.085}, "sites": [["Ta", "4a", 0, 0, 0], ["Mn", "4c", 0.25, 0.25, 0.25], ["Ir", "4d", 0.75, 0.75, 0.75], ["Ga", "4b", 0.5, 0.5, 0.5]], "relaxed_in": "r²SCAN", "before_relaxation": {"source": "a calculated one from the Open Quantum Materials Database", "space_group": "F-43m", "cell": {"a": 6.126}, "sites": [["Ta", "4a", 0, 0, 0], ["Mn", "4c", 0.25, 0.25, 0.25], ["Ir", "4d", 0.75, 0.75, 0.75], ["Ga", "4b", 0.5, 0.5, 0.5]]}}, "values": {"formation_energy_eV_per_atom": -0.414, "energy_above_hull_meV_per_atom": 75, "cohesive_energy_eV_per_atom": 5.7, "band_gap_eV": 0.27, "gap_is_direct": false, "least_direct_gap_eV": 0.68, "density_g_per_cm3": 14.67, "volume_Å3_per_atom": 14.09, "magnetic_order": "none", "formation_energy_with_spin_orbit_eV_per_atom": -0.417, "band_gap_with_spin_orbit_eV": 0.25, "least_direct_gap_with_spin_orbit_eV": 0.69, "dimensions_of_bonding": 3, "is_polar": false, "nearest_neighbours_Å": {"Ir–Ga": 2.64, "Ta–Mn": 2.64}, "neighbours": {"Ta": "4 Mn at 2.64 Å, 4 Ir at 2.64 Å and 6 Ga at 3.04 Å", "Mn": "4 Ta at 2.64 Å, 4 Ga at 2.64 Å and 6 Ir at 3.04 Å", "Ir": "4 Ga at 2.64 Å, 4 Ta at 2.64 Å and 6 Mn at 3.04 Å", "Ga": "4 Ir at 2.64 Å, 4 Mn at 2.64 Å and 6 Ta at 3.04 Å"}, "lowest_mixture_of_other_formulas": [{"formula": "TaIrGa", "space_group": "P-62m", "share_of_atoms": 0.525, "formation_energy_eV_per_atom": -0.614, "structure_is_from": "OQMD"}, {"formula": "Mn3Ir", "space_group": "Pm-3m", "share_of_atoms": 0.3, "formation_energy_eV_per_atom": -0.363, "structure_is_by_analogy": true}, {"formula": "Ta3Ga2", "space_group": "P4/mbm", "share_of_atoms": 0.125, "formation_energy_eV_per_atom": -0.364, "structure_is_from": "the Materials Project"}, {"formula": "MnGa", "space_group": "P4/mmm", "share_of_atoms": 0.05, "formation_energy_eV_per_atom": -0.236, "structure_is_from": "the Materials Project"}], "energy_above_that_mixture_meV_per_atom": 75}, "notes_on_the_results": {"notes": ["With a gap as narrow as this crystal's, r²SCAN can put the wrong valley lowest, as it does in Ge.", "The formation energy is relative to bcc Ta, antiferromagnetic δ-Mn (lower in r²SCAN than its usual form), fcc Ir and α-Ga.", "This is the lowest state found from four collinear starts. With the two compared states relaxed and with the full k-points, this state lies 353 meV per Mn below parallel spins. Of the final runs with clear moments, the lowest is antiferromagnetic, with moments of up to 3.3 μB, and lies 96 meV per Mn above the ground state.", "The band gap is indirect, from Γ to X. The least direct gap lies at Γ."]}, "run_times": {"relaxation_and_ground_state": ["The learned potential PET-OMat, first guess at the structure, which DFT may not use (4 atoms): 8 s on 4 vCPUs (Intel Xeon).", "r²SCAN single point, 10 runs: from 6 s (4 atoms, 7×7×7 k-mesh, light settings) to 45 s (8 atoms, 720 k-points, spin-polarised) on 4 vCPUs (AMD EPYC), summing to 2.4 min.", "r²SCAN relaxation, 2 runs (4 atoms): 7 s (7×7×7 k-mesh, 4 steps) and 16 s (9×9×9 k-mesh, spin-polarised, 5 steps) on 4 vCPUs (AMD EPYC).", "r²SCAN relaxation, 2 runs (spin-polarised): 16 s (4 atoms, 15×15×15 k-mesh, 5 steps) and 20 s (8 atoms, 294 k-points, 7 steps) on 16 vCPUs (AMD EPYC).", "r²SCAN single point (4 atoms, 864 k-points, spin-polarised, light settings): 14 s on 4 vCPUs (AMD EPYC).", "r²SCAN single point with band energies, 2 runs (4 atoms, 7×7×7 k-mesh): 7 s (bands at 6 k-points) and 9 s (bands at 84 k-points) on 4 vCPUs (AMD EPYC).", "r²SCAN+SOC single point with band energies (4 atoms, 6×6×6 k-mesh, bands at 9 k-points): 11 s on 4 vCPUs (AMD EPYC).", "Together these used 24 vCPU-minutes."]}}